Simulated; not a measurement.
{"formula": "Ca2Fe2O5", "space_group": "Pnma", "property": "relaxed structure and ground state", "method": {"name": "RPBE", "program": "dft", "in_general": "The crystal is relaxed with density functional theory in a plane-wave PAW code, using RPBE, a GGA functional, with spin. DFT starts from a learned potential's guess (PET-MAD or PET-OMat) where that lies near the starting structure, and from the starting structure too where the guess goes far. A few collinear magnetic orders are tried wherever a moment survives, and the relaxation keeps the starting symmetry unless such an order lowers it. All this is at 0 K, for perfectly ordered crystals, without zero-point energy, spin–orbit coupling, a Hubbard U or long-range dispersion forces."}, "values": {"volume_Å3_per_atom": 13.05, "density_g_per_cm3": 3.84, "formation_energy_eV_per_atom": -1.948, "band_gap_eV": 0.53, "least_direct_gap_eV": 0.58, "magnetic_order": "antiferromagnetic", "net_spin_moment_μB_per_formula_unit": 0.0, "largest_atomic_spin_moment_μB": 3.56}, "structure": {"cell": {"a": 5.547, "b": 15.003, "c": 5.645}, "sites": [["Ca", "8d", 0.0339, 0.11, 0.4811], ["Fe", "4a", 0, 0, 0], ["Fe", "4c", 0.0523, 0.25, 0.9375], ["O", "4c", 0.3925, 0.25, 0.8672], ["O", "8d", 0.0293, 0.6416, 0.9234], ["O", "8d", 0.2203, 0.5181, 0.279]], "relaxed_in": "RPBE", "starting_structure": "a measured one from the Crystallography Open Database", "before_relaxation": {"space_group": "Pnma", "cell": {"a": 5.425, "b": 14.784, "c": 5.593}, "sites": [["Ca", "8d", 0.0184, 0.1079, 0.4769], ["Fe", "4a", 0, 0, 0], ["Fe", "4c", 0.0538, 0.25, 0.9346], ["O", "4c", 0.4035, 0.25, 0.8797], ["O", "8d", 0.0267, 0.641, 0.9226], ["O", "8d", 0.2371, 0.5162, 0.2625]]}}, "measured": ["Measured at 300 K: a = 5.425 Å, b = 14.784 Å and c = 5.593 Å (Kagomiya et al., Physical Chemistry Chemical Physics, 2017; COD 7229416). The relaxed volume is 4.7% larger. In the measured cell, the relaxed fractional coordinates put every atom within 0.14 Å of its measured place."], "notes_on_the_results": {"notes": ["Relaxed Ca₂Fe₂O₅: space group Pnma, 36 atoms in the primitive cell, 13.05 Å³ per atom, 3.84 g/cm³", "Neighbours: Ca has 6 O at 2.36 to 2.57 Å [1 more O at 2.98 Å]. Fe1 has 6 O (4 at 2.01 and 2 at 2.17 Å) [FeO₆ octahedron]. Fe2 has 4 O (2 at 1.86, 1 at 1.93 and 1 at 1.94 Å) [FeO₄ tetrahedron, angles 105 to 122°]. O1 has 2 Fe at 1.93 and 1.94 Å (129° apart) and 2 Ca at 2.40 Å. O2 has 2 Fe at 1.86 and 2.17 Å and 2 Ca at 2.36 and 2.49 Å. O3 has 2 Fe at 2.01 Å (160° apart) and 3 Ca (1 at 2.39, 1 at 2.46 and 1 at 2.57 Å). The shortest Ca–Fe distance is 3.07 Å, Ca–Ca 3.33 Å and Fe–Fe 3.49 Å.", "Formation energy: −1.948 eV per atom, from fcc Ca (space group Fm-3m), ferromagnetic bcc Fe (space group Im-3m) and O₂ molecules.", "Magnetism: antiferromagnetic, with no net moment. Spins are opposed in all of the Fe2–Fe2 pairs at 3.49 Å and in all of the Fe1–Fe2 pairs at 3.78 Å. The spins form alternating (120) layers, 2.2 Å apart. The pairs that O bridges at over 140° are Fe–O–Fe at 3.96 Å (160°), all opposed. The moments within atomic spheres, whose radii are about 0.4 of each atom's shortest bond and so grow with it, are Fe1 ±3.56, Fe2 ±3.33, O2 ±0.13 μB.", "This is the lowest state found from 39 collinear starts. On one structure close to the final one, rougher runs with fewer k-points give the states these energies in meV per Fe, by the share of pairs that are opposed: this order (all of Fe2–Fe2 at 3.49 Å, all of Fe1–Fe2 at 3.78 Å and all of Fe1–Fe1 at 3.96 Å), −331; all of Fe2–Fe2 at 3.49 Å, none of Fe1–Fe2 at 3.78 Å and all of Fe1–Fe1 at 3.96 Å, −196; all of Fe2–Fe2 at 3.49 Å, half of Fe1–Fe2 at 3.78 Å and none of Fe1–Fe1 at 3.96 Å, −194; parallel, 0. With each relaxed and with the full k-points, this state lies 282 meV per Fe below parallel spins. The list leaves out further states, from −163 up. In the list, the states at −194 and 0 are metals.", "Band gap (RPBE): 0.53 eV, indirect, from the zone-boundary point k = (0, 0, 0.5) to the zone-boundary point k = (0.5, 0, 0). The least direct gap is 0.58 eV, at the zone-boundary point k = (0, 0, 0.5). Here k is in the reciprocal axes of the conventional cell."]}, "run_times": {"this_calculation": ["The learned potential PET-OMat, first guess at the structure, which DFT may not use (36 atoms): 10 s on 4 vCPUs (AMD EPYC).", "RPBE single point, 5 runs (36 atoms): from 15 s (50 k-points, light settings) to 85 s (18 k-points, spin-polarised) on 4 vCPUs, summing to 3.9 min.", "RPBE single point, 41 runs (spin-polarised): from 14 s (36 atoms, 48 k-points, light settings) to 9.3 min (72 atoms, 24 k-points, light settings) on 16 vCPUs, summing to 47 min.", "RPBE relaxation, 3 runs (36 atoms, spin-polarised): from 4.1 min (100 k-points, 11 steps) to 7.2 min (100 k-points, 9 steps) on 16 vCPUs, summing to 16 min.", "RPBE single point with band energies, 3 runs (36 atoms, 100 k-points, spin-polarised): from 49 s (bands at 17 k-points) to 1.7 min (bands at 28 k-points) on 16 vCPUs, summing to 3.7 min.", "Together these used 18 vCPU-hours."]}}